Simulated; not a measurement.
{"formula": "Ba3Mg2", "space_group": "P-3m1", "property": "optical response and colour of a metal", "method": {"name": "r²SCAN", "program": "dft", "known_error": "In our tests on 21 metals, its reflectance near 633 nm missed the measured one by 4 percentage points in the median, but by 19 to 28 in copper, TiN and AuAl₂, and in an earlier test by 38 in VN."}, "notes": ["The spectrum is that of independent particles, without local fields or spin–orbit coupling. The free electrons' damping isn't calculated, but taken as 0.1 eV. The transitions between bands are smeared by 0.1 eV, and their lifetimes, which would smooth peaks and dips, are left out.", "A reflectance is a flat surface's at normal incidence, and the colour is that of its mirror reflection in daylight. They and ε are means over polarisations. The film is free-standing and has that mean ε, and the sunlight is AM1.5G. The sphere is far smaller than the wavelength, and a value for a range is a mean over photon energy. The dip is the lowest clear local minimum from 390 to 750 nm, and its place is only rough.", "These are the figures of the magnetic order that is given, and can change much with that order. The plasma energy and colour can be far off if the moments are false.", "The lowest plasmon is taken as the first energy at which ε₁ rises through zero with an ε₂ under 2, or under 5 if that zero is sharp. The strongest peak of energy loss can lie far higher."], "caution": "The crystal's structure or ground state is in some doubt; see the notes after the results.", "structure": {"cell": {"a": 6.134, "c": 7.592}, "sites": [["Ba", "1a", 0, 0, 0], ["Ba", "2d", "1/3", "2/3", 0.3424], ["Mg", "2d", "1/3", "2/3", 0.8671]], "relaxed_in": "r²SCAN", "starting_structure": "a calculated one from the Alexandria database"}, "values": {"unscreened_plasma_energy_of_free_electrons_eV": 2.53, "polarisation_of_plasmon_and_onset": "none, as they are those of the mean ε", "lowest_plasmon_eV": 7.19, "interband_onset_eV": null, "reflectance_percent": {"450 nm": 46, "550 nm": 47, "633 nm": 41, "650 nm": 42}, "permittivity_at_633_nm": {"ε1": -0.29, "ε2": 8.7}, "dip_in_reflectance": {"wavelength_nm": 630, "reflectance_percent": 41}, "interband_ε2": {"0.5 eV": 38, "0.75 eV": 28, "1 eV": 19, "1.25 eV": 15, "1.5 eV": 13, "2 eV": 9.1, "3 eV": 6.8, "5 eV": 1.8}, "plasmonic_quality_−ε1/ε2_at_633_nm": 0.03, "colour_CIELAB": {"L*": 73, "a*": -3, "b*": -2, "C*": 3}, "sunlight_absorbed_by_an_opaque_piece_percent": 47, "daylight_through_a_10_nm_film_percent": 42, "width_of_hyperbolic_range_eV": 0.0, "absorption_of_a_small_sphere_in_water_um2_per_um3": {"400 to 700 nm": 32, "700 to 1350 nm": 11}, "mean_interband_ε2_from_800_to_2500_nm": 21}, "ground_state": {"method": "r²SCAN", "program": "dft", "energy_above_hull_meV_per_atom": 79, "magnetic_order": "ferromagnetic", "kind_of_order_is_decided_in_this_method": false}, "notes_on_the_results": {"notes": ["The free electrons' plasma energy is 2.53 eV (2.5 across c and 2.6 along c). With the transitions between bands, the lowest plasmon lies at 7.19 eV, where the mean ε₁ rises through zero and ε₂, with the free electrons' part, is 0.42. By axis, the lowest plasmons are: 7.24 eV (a zero at 1.91 eV is too damped) across c and 7.14 eV along c.", "The mean ε₂ of the transitions between bands is already over 1 at 0.3 eV, the lowest energy that is looked at, so no onset is given. A clear window, in which it stays under 1 just above the plasmon, is looked for only where the plasmon lies under 5 eV.", "At 633 nm, by axis, ε is 0.11 + 9.8i across c and −1.1 + 6.5i along c. Depending on the polarisation, it reflects 42% across c and 39% along c, a contrast of 2 points by the unrounded values.", "Between 0.5 and 5 eV, a small sphere of it in water absorbs with its most prominent peak at 4.07 eV, where its cross-section for each volume is 143 μm² per μm³ and ε is −2.4 + 2.5i. The sphere's plasmon needs ε₁ near −3.5 and a small ε₂.", "From 7.15 eV to 7.24 eV, ε₁ is negative for one polarisation and positive for another, and that is the widest of several such stretches. But to count as hyperbolic it has to be larger in size than ε₂ in both, and no such range is 0.05 eV wide. Within that stretch it comes nearest at 7.17 eV, where ε is −0.03 + 0.44i across c and 0.03 + 0.38i along c.", "The remaining notes are on the crystal's structure and ground state.", "Another structure of this formula, one from Alexandria in space group P4/mmm, lies 58 meV per atom below the crystal.", "The magnetic order is undecided, since a rougher run with opposed spins, which are slight within the atomic spheres, ended near or below parallel spins and wasn't followed up. DFT often gives a metal weak moments that the real one lacks, so this one's may not be real."]}, "run_times": {"this_property": ["r²SCAN single point with independent-particle optics (5 atoms, 448 k-points, 105 bands, k·p interpolation between the k-points, spin-polarised): 1.7 min on 4 vCPUs (Intel Xeon)."]}}